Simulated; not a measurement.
{"formula": "Co2FeGeO6", "space_group": "R3", "property": "relaxed structure and formation energy", "method": {"name": "r²SCAN+U (U = 2.3 eV on Co and 2.5 eV on Fe)", "program": "dft", "known_error": "On oxides and halides with a U in our tests, it missed measured formation enthalpies by 0.03 eV per atom and volumes by 1% on average. Its competing phases and elements may have used any of our builds. Put on one zero, their energies agreed within 0.13 meV per atom in nine of ten, but about one magnetic run in fifty ended in another state."}, "notes": ["A learned potential took the relaxation's first steps, and DFT finished it. No distortion of lower symmetry was looked for, except any that an order of spins or orbitals brings, so the crystal may be unstable against one.", "The hull is built from a list of measured and predicted phases of these elements, in the same method. Most of those were relaxed by a learned potential and then loosely by DFT, which in a few left the potential's cell as it was.", "The energies of the metals with a U, and of O₂, F₂ and Cl₂, each have a shift that is fitted to measured formation enthalpies.", "A label such as Co1 counts that element's sites, in the structure's order.", "The formation energy is relative to Co's fitted energy, Fe's fitted energy, diamond Ge and O₂'s fitted energy.", "Our list of phases has no other structure of this formula, so none was compared.", "Its gap is called direct or indirect in the zone of the magnetic cell, which is twice as large as the crystal's primitive cell and folds its bands.", "In our tests on oxides, the gap in r²SCAN with a U missed measured ones by 0.5 eV on average, and was about as often too wide as too narrow.", "r²SCAN+U can choose the wrong magnetic order, or give one to a crystal that really has none."], "caution": "Some of these results are doubtful; see the notes after them.", "values": {"formation_energy_eV_per_atom": -1.552, "energy_above_hull_meV_per_atom": 41, "band_gap_eV": 2.17, "gap_is_direct": false, "least_direct_gap_eV": 2.2, "density_g_per_cm3": 5.92, "volume_Å3_per_atom": 9.6, "magnetic_order": "antiferromagnetic", "kind_of_order_is_decided_in_this_method": true, "net_moment_μB_per_formula_unit": 0.0, "dimensions_of_bonding": 3, "is_polar": true, "nearest_neighbours_Å": {"Ge–O": 1.87, "Co–O": 1.91, "Fe–O": 1.94}, "neighbours": {"Co1": "6 O (3 at 1.91 and 3 at 1.93 Å) [CoO₆ octahedron, angles 82 to 98°]", "Co2": "6 O (3 at 2.00 and 3 at 2.22 Å) [CoO₆ octahedron, uneven bonds, angles 73 to 105°]", "Fe": "6 O (3 at 1.94 and 3 at 2.16 Å) [FeO₆ octahedron, uneven bonds, angles 74 to 102°]", "Ge": "6 O (3 at 1.87 and 3 at 1.94 Å) [GeO₆ octahedron, angles 83 to 98°]", "O1": "2 Co at 1.93 and 2.22 Å, 1 Ge at 1.94 Å and 1 Fe at 1.94 Å", "O2": "1 Ge at 1.87 Å, 2 Co at 1.91 and 2.00 Å and 1 Fe at 2.16 Å"}, "shortest_distances_of_other_pairs_Å": {"Co–Fe": 2.74, "Co–Ge": 2.82, "Co–Co": 3.47, "Fe–Ge": 3.52}, "lowest_mixture_of_other_formulas": [{"formula": "Co3O4", "space_group": "Fd-3m", "share_of_atoms": 0.35, "formation_energy_eV_per_atom": -1.309, "structure_is_from": "the Materials Project"}, {"formula": "Fe2O3", "space_group": "R-3c", "share_of_atoms": 0.25, "formation_energy_eV_per_atom": -1.703, "structure_is_from": "the Materials Project"}, {"formula": "GeO2", "space_group": "P4_2/mnm", "share_of_atoms": 0.225, "formation_energy_eV_per_atom": -1.917, "structure_is_from": "the Materials Project"}, {"formula": "Co2GeO4", "space_group": "Fd-3m", "share_of_atoms": 0.175, "formation_energy_eV_per_atom": -1.586, "structure_is_from": "the Materials Project"}], "energy_above_that_mixture_meV_per_atom": 41}, "structure": {"cell": {"a": 4.945, "c": 13.596}, "sites": [["Co", "3a", 0, 0, 0], ["Co", "3a", 0, 0, 0.4787], ["Fe", "3a", 0, 0, 0.2016], ["Ge", "3a", 0, 0, 0.6863], ["O", "9b", 0.0085, 0.6972, 0.5975], ["O", "9b", 0.0465, 0.3499, 0.7534]], "relaxed_in": "r²SCAN+U (U = 2.3 eV on Co and 2.5 eV on Fe)", "before_relaxation": {"source": "a calculated one from the Alexandria database", "space_group": "R3", "cell": {"a": 4.993, "c": 13.716}, "sites": [["Co", "3a", 0, 0, 0], ["Co", "3a", 0, 0, 0.4806], ["Fe", "3a", 0, 0, 0.2003], ["Ge", "3a", 0, 0, 0.6871], ["O", "9b", 0.0099, 0.6978, 0.5975], ["O", "9b", 0.0459, 0.3523, 0.7542]]}}, "notes_on_the_results": {"notes": ["Through its 6 O, Co1 shares a face with 1 Fe, edges with 3 Ge, and corners with 6 Co (Co–O–Co 125 to 135°) and 3 Fe. Through its 6 O, Co2 shares a face with 1 Ge, edges with 3 Fe, and corners with 6 Co (Co–O–Co 125 to 135°) and 3 Ge. Through its 6 O, Fe shares a face with 1 Co, edges with 3 Co, and corners with 3 Co and 6 Ge. Through its 6 O, Ge shares a face with 1 Co, edges with 3 Co, and corners with 3 Co and 6 Fe.", "Occupations of the d shells' natural orbitals, out of 1 for each spin, with U = 2.3 eV on Co and 2.5 eV on Fe: Co1, majority 0.99 × 3, 0.33 × 2 and minority 0.99 × 3, 0.31 × 2; Co2, majority 1.00 × 3, 0.99 × 2 and minority 0.98 × 2, 0.13 × 2, 0.04; Fe, majority 1.00 × 3, 0.99 × 2 and minority 0.26 × 2, 0.11, 0.09 × 2.", "The electrons with a U may settle in several states, and this is the lowest that a search found in this cell."]}, "run_times": {"relaxation_and_ground_state": ["The learned potential PET-OMat, first guess at the structure, which DFT may not use (10 atoms): 13 s on 4 vCPUs (Intel Xeon).", "r²SCAN+U single point (10 atoms, 100 k-points, spin-polarised): 26 s on 4 vCPUs (AMD EPYC).", "r²SCAN+U search for the lowest filling of the orbitals, 3 runs (spin-polarised, light settings): from 16 s (20 atoms, 16 k-points) to 2.8 min (10 atoms, 25 k-points) on 4 vCPUs (AMD EPYC), summing to 4.3 min.", "r²SCAN+U single point, 20 runs: from 8 s (10 atoms, 100 k-points, light settings) to 36 s (10 atoms, 100 k-points, spin-polarised) on 4 vCPUs (AMD EPYC), summing to 6.4 min.", "r²SCAN+U single point, 8 runs (spin-polarised): from 10 s (10 atoms, 392 k-points, light settings) to 22 s (20 atoms, 64 k-points, light settings) on 16 vCPUs (AMD EPYC), summing to 2.3 min.", "r²SCAN+U relaxation, 2 runs (spin-polarised): 14 s (10 atoms, 100 k-points, 7 steps) and 20 s (20 atoms, 50 k-points, 6 steps) on 16 vCPUs (AMD EPYC).", "r²SCAN+U relaxation (10 atoms, 100 k-points, 7 steps): 9 s on 4 vCPUs (AMD EPYC).", "r²SCAN+U single point with band energies, 2 runs (20 atoms, 256 k-points, spin-polarised): 25 s (bands at 33 k-points) and 32 s (bands at 69 k-points) on 16 vCPUs (AMD EPYC).", "Together these used 1.8 vCPU-hours."]}}